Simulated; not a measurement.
{"formula": "La15FeGe9", "space_group": "P6_3mc", "property": "electric field gradients and quadrupole couplings", "method": {"name": "r²SCAN", "program": "dft", "known_error": "In our tests on 74 crystals, none a known magnet or with a U, 83 quadrupole couplings lay typically 10% from the measured ones, but small ones can be far off, and in four salts with nearly degenerate d orbitals Fe's Mössbauer splittings were mostly 1.6 to 3 times too large."}, "notes": ["The gradients are for atoms at rest. Vzz is the tensor's principal value of largest size. A coupling is the size of eQVzz/h, for the isotope's tabulated quadrupole moment Q (Stone, IAEA, INDC(NDS)-0833, 2021). A site's number counts its element's sites in the structure's order.", "The gradients are those of the magnetic state, whose order, uneven filling of the orbitals or slight distortion can give a site a gradient or an asymmetry that the structure's symmetry forbids. Where it makes a site's atoms differ, the largest is given. An NQR line leaves out the hyperfine field of that order, which would split it.", "The remaining notes are on the crystal's structure and ground state.", "r²SCAN puts the magnetic metals Cr, Fe and Co too low in energy beside many of their compounds, so one that has been made can seem unstable, most of all where that element is among its competing phases."], "caution": "Some of these results are doubtful; see the notes after them.", "values": {"sites": {"La1": {"Vzz_1e21_V_per_m2": -7.93, "asymmetry": 0.91, "Vzz_axis": "at right angles to c", "isotope": "139La", "quadrupole_coupling_size_MHz": 39.5, "highest_NQR_line_MHz": 7.71}, "La2": {"Vzz_1e21_V_per_m2": 26.3, "asymmetry": 0.4, "Vzz_axis": "towards a neighbouring Fe", "isotope": "139La", "quadrupole_coupling_size_MHz": 131, "highest_NQR_line_MHz": 27.6}, "La3": {"Vzz_1e21_V_per_m2": 8.83, "asymmetry": 0.48, "Vzz_axis": "at 69° to its shortest bond (to Ge)", "isotope": "139La", "quadrupole_coupling_size_MHz": 44.0, "highest_NQR_line_MHz": 9.2}, "La4": {"Vzz_1e21_V_per_m2": 5.97, "asymmetry": 0.65, "Vzz_axis": "at 56° to its shortest bond (to Ge)", "isotope": "139La", "quadrupole_coupling_size_MHz": 29.7, "highest_NQR_line_MHz": 6.09}, "Fe": {"Vzz_1e21_V_per_m2": -7.48, "asymmetry": 0.0}, "Ge1": {"Vzz_1e21_V_per_m2": 6.52, "asymmetry": 0.39, "isotope": "73Ge", "quadrupole_coupling_size_MHz": 30.9, "highest_NQR_line_MHz": 5.08}, "Ge2": {"Vzz_1e21_V_per_m2": 7.35, "asymmetry": 0.39, "isotope": "73Ge", "quadrupole_coupling_size_MHz": 34.9, "highest_NQR_line_MHz": 5.74}, "Ge3": {"Vzz_1e21_V_per_m2": 8.45, "asymmetry": 0.06, "isotope": "73Ge", "quadrupole_coupling_size_MHz": 40.0, "highest_NQR_line_MHz": 6.67}}}, "structure": {"cell": {"a": 15.388, "c": 7.276}, "sites": [["La", "6c", 0.0818, 0.9182, 0], ["La", "6c", 0.2537, 0.7463, 0.3962], ["La", "6c", 0.4142, 0.5858, 0.9543], ["La", "12d", 0.0221, 0.3454, 0.6992], ["Fe", "2b", "1/3", "2/3", 0.2649], ["Ge", "6c", 0.1322, 0.8678, 0.4242], ["Ge", "6c", 0.198, 0.802, -0.0089], ["Ge", "6c", 0.4698, 0.5302, 0.4437]], "relaxed_in": "r²SCAN", "starting_structure": "a calculated one from the Materials Project"}, "ground_state": {"method": "r²SCAN", "program": "dft", "energy_above_hull_meV_per_atom": 92, "magnetic_order": "ferromagnetic"}, "notes_on_the_results": {"notes": ["At Fe, Ge1, Ge2 and Ge3, a coarser mesh of k-points may change the gradient by up to a quarter, or by 0.04 × 10²¹ V/m² where it is small.", "Where the asymmetry is near 1, Vzz's sign and axis say little.", "The remaining notes are on the crystal's structure and ground state.", "The crystal's relaxation moved far from the starting structure.", "DFT often gives a metal weak moments that the real one lacks, so this one's may not be real."]}, "run_times": {"this_property": ["r²SCAN single point with electric field gradients, 2 runs (50 atoms, spin-polarised): 9.7 min (54 k-points) and 15 min (112 k-points) on 16 vCPUs (AMD EPYC)."]}}